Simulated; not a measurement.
{"molecule": "RuFCl2", "what": "How dichlorofluororuthenium ionises, takes up an electron and breaks into ions, in the gas", "formula": "Cl2FRu", "about": "Each species is calculated as one molecule in vacuum, in its lowest form found. Molecules are chosen to fill series, and some have never been made.", "series": ["The ions of MFCl2, in the gas", "The ions of RuCl2X, in the gas", "The ions of RuFₙCl2, in the gas", "The ions of RuF₃₋ₙClₙ, in the gas", "The ions of RuFClₙ, in the gas", "Ions by the loss of F from MFCl2, in the gas", "Ions by the loss of X from RuCl2X, in the gas", "Ions by the loss of F from RuF₃₋ₙClₙ, in the gas", "Ions by the loss of F from RuFClₙ, in the gas", "Ions by the loss of Cl from MFCl2, in the gas", "Ions by the loss of Cl from RuCl2X, in the gas", "Ions by the loss of Cl from RuFₙCl2, in the gas", "Ions by the loss of Cl from RuF₃₋ₙClₙ, in the gas", "Ions by the loss of Cl from RuFClₙ, in the gas"], "method": {"program": "PySCF 2.15.1, with density fitting. Our own code converges most of its orbitals, by direct minimisation, moves the atoms, and does some of its sums in a faster order.", "structures": "Relaxed in ωB97X-D3(BJ) and def2-TZVP (def2-SVP on C and H past 12 atoms), with core potentials beyond Kr, and with diffuse s and p functions for an anion. Differences of its forces gave the harmonic vibrations. Hirshfeld's charges and spins rest on spherical, spin-restricted Hartree–Fock atoms in their ground configurations, with fractional fillings.", "search": "A neutral's shapes, conformers and spins were searched with the learned potential OrbMol-v2, and then with DFT. Each ion was relaxed in its likely spins, first in def2-SVP, from the neutral's structure, from forms that the potential proposed and, with up to 8 atoms, from stretched and bent ones. It's the lowest form that any start reached, even if its bonds changed. Other isomers weren't searched for, and may lie lower.", "energies": "Differences of single points on those structures, with all electrons and scalar relativity (X2C), in x2c-TZVPPall with diffuse s, p and d functions (on H, x2c-TZVPall with a diffuse s). Each electronic state is the lowest found in ωB97X-D3(BJ), and the other methods start from it. Open shells are unrestricted, and so is a singlet where that was found to lower it. The main method is ωB97M-V, whose VV10 term is added after convergence, and B2GP-PLYP is a double hybrid. Each species has the spin that is lowest in ωB97M-V, unless all three other functionals put another lower. PBE0, and r²SCAN more so, tend to spread a hole or an extra electron too widely, which makes such ions too stable. An anion counts only if it holds its electron, in ωB97M-V and at its own structure, since the energy of one that doesn't depends on the basis.", "CCSD(T)": "On BHandHLYP's determinant of the same state, in x2c-QZVPPall with diffuse s to f functions (on H, x2c-TZVPPall with diffuse s and p). The empty orbitals are cut to the natural ones with fillings over about 10⁻⁴, and MP2 adds the rest. The valence is correlated, with the outer core of groups 1 to 12 and the filled d shell of groups 13 and 14. It isn't extrapolated to a complete basis.", "shared_terms": "Every method's value includes the same spin–orbit shift, from two-component X2C with Boettger's screening, in a split-valence basis, with 30% exact and 70% non-collinear Slater exchange, whose spin part is scaled where a transition metal's spin would otherwise change. In tests that scaling itself lowered a state by up to 0.14 eV (2% of an ionisation energy), and which states had it isn't recorded. The shift can also miss much of a degenerate level's lowering, which matters most in small radicals of heavy metals. Adiabatic values and thresholds are for 0 K, with the same unscaled zero-point energies. Vertical ones have none. An affinity is positive where the anion lies below the neutral.", "neutrals_whose_search_was_refined_in_PBE0-D3(BJ)_in_dft": ["RuCl2"]}, "checks_against_measurements": ["On 24 measured vertical ionisation energies of transition metals' compounds (d⁰ and d¹⁰ halides and oxides, metallocenes and two carbonyls), ωB97M-V is off by a mean of 0.22 eV (2.3%), which passes the limit of 5% that was set beforehand, as do its trends. It had no case like this one, so this counts as unchecked.", "On 23 measured adiabatic ionisation energies of transition metals' compounds (small oxides, carbonyls, Cp compounds and three monofluorides), ωB97M-V is off by a mean of 0.22 eV (2.9%), which passes the limit of 5% that was set beforehand, as do its trends. It had no case like this one, so this counts as unchecked.", "On 36 measured adiabatic electron affinities of transition metals' compounds (mostly oxides and carbonyls, with only two halides), ωB97M-V is off by a mean of 0.20 eV (9.8%), which passes the limit of 12% that was set beforehand, as do its trends. It had no case like this one, so this counts as unchecked.", "On 14 measured vertical detachment energies (two thirds of them of metal halides' closed-shell anions), ωB97M-V is off by a mean of 0.13 eV (2.7%), but that is too few to judge. It gave no value for 1 more. Its mean signed error is -2.0%, and its largest is 0.22 eV. Its differences between related molecules are 17% off, and 5 of the 5 that are clearly not zero have the right sign. The other methods' mean errors are PBE0-D3(BJ) 11.1% on 14, r²SCAN-D4 15.0% on 14, B2GP-PLYP-D3(BJ) 5.4% on 14, CCSD(T) 1.2% on 14.", "On 16 measured thresholds of dissociative ionisation (of halomethanes, three hydrides and three carbonyls), ωB97M-V is off by a mean of 0.25 eV (2.1%), which passes the limit of 3% that was set beforehand, as do its trends. It had no case like this one, so this counts as unchecked.", "Vertical affinities and the other thresholds have no check of their own."], "check_of_the_search": "120 of these molecules, of up to 25 atoms, were drawn at random and calculated again from other starts, with twice the search. Of 63 main-group ones, 59 kept their ionisation energies and adiabatic affinity within 0.05 eV (about 0.5% of an ionisation energy), and in 1 a value changed by over 0.2 eV or only one search found the ion. Of 57 with a transition metal, 54 kept their ionisation energies and adiabatic affinity within 0.05 eV (about 0.5% of an ionisation energy), and in none a value changed by over 0.2 eV or only one search found the ion.", "check_in_a_second_code": "Psi4 1.11 repeated ωB97M-V's single points for 56 small molecules drawn at random, from its own first guess and with no search for the electronic state. Of 99 adiabatic ionisation energies and affinities, 88 agree within 0.02 eV (about 0.2% of an ionisation energy, or 1% of an affinity), and 9 differ by over 0.1 eV. In 8 of those Psi4's total energies are the higher, as they would be if it stopped in a higher state. The median difference is 0.3 meV. ", "doubts": ["Some of these results are doubtful; see the notes after them."], "ionisation": {"vertical_ionisation_energy": {"eV": {"ωB97M-V": 10.19, "PBE0-D3(BJ)": 9.89, "r²SCAN-D4": 9.63, "B2GP-PLYP-D3(BJ)": 9.77, "CCSD(T)": 9.95}, "agreement": "They agree on its sign, and span 0.56 eV (5% of ωB97M-V's).", "of_which_eV": {"spin–orbit": 0.02}}, "adiabatic_ionisation_energy": {"eV": {"ωB97M-V": 10.02, "PBE0-D3(BJ)": 9.82, "r²SCAN-D4": 9.58, "B2GP-PLYP-D3(BJ)": 9.63, "CCSD(T)": 9.86}, "agreement": "They agree on its sign, and span 0.44 eV (4% of ωB97M-V's).", "of_which_eV": {"zero-point": 0.03, "spin–orbit": 0.0}}, "the_ion's_relaxation_from_the_neutral's_structure_in_ωB97M-V_eV": -0.17, "the_orbital_that_is_emptied_in_ωB97M-V": {"percent_on": {"Ru 4d": 76, "Cl 3p": 14, "Ru 5s": 8}, "rms_radius_Å": 1.3, "without_that_electron_it_is_a": "quintet"}}, "attachment": {"vertical_electron_affinity": {"eV": {"ωB97M-V": 2.95, "PBE0-D3(BJ)": 2.74, "r²SCAN-D4": 2.54, "B2GP-PLYP-D3(BJ)": 2.83, "CCSD(T)": 2.86}, "agreement": "They agree on its sign, and span 0.41 eV (14% of ωB97M-V's).", "of_which_eV": {"spin–orbit": 0.03}}, "adiabatic_electron_affinity": {"eV": {"ωB97M-V": 3.58, "PBE0-D3(BJ)": 3.33, "r²SCAN-D4": 3.12, "B2GP-PLYP-D3(BJ)": 3.52, "CCSD(T)": 3.59}, "agreement": "They agree on its sign, and span 0.47 eV (13% of ωB97M-V's).", "of_which_eV": {"zero-point": 0.03, "spin–orbit": -0.02}}, "anion's_vertical_detachment_energy": {"eV": {"ωB97M-V": 4.32, "PBE0-D3(BJ)": 3.99, "r²SCAN-D4": 3.74, "B2GP-PLYP-D3(BJ)": 4.15, "CCSD(T)": 4.14}, "agreement": "They agree on its sign, and span 0.58 eV (13% of ωB97M-V's).", "of_which_eV": {"spin–orbit": 0.01}}, "the_ion's_relaxation_from_the_neutral's_structure_in_ωB97M-V_eV": -0.65, "the_extra_electron's_orbital_in_the_relaxed_anion_in_ωB97M-V": {"percent_on": {"Ru 4d": 82, "Ru 5s": 12, "Cl 3p": 4}, "rms_radius_Å": 1.2, "without_that_electron_it_is_a": "sextet"}}, "breaking": {"a_threshold_is": "The least energy that an electron has to bring, for two parts at rest in their lowest forms. An ion can appear later than that, since no barrier or rate of breaking is calculated, and attachment happens only at the molecule's resonances, which aren't calculated either. A negative threshold means that the step gives out energy. To break a bond into neutrals or an ion pair, an electron usually has to excite the molecule first, which can take several eV more than the energy given. Only the breaks that are listed were calculated, and another, such as one within a ligand or the loss of H2 or HX, may need less.", "breaks": [{"parts": [{"species": "RuCl2", "name": "ruthenium dichloride", "spins": {"RuCl2": "quintet", "RuCl2⁺": "quartet", "RuCl2⁻": "quartet"}, "in_ωB97M-V_eV": {"adiabatic ionisation energy": 9.78, "adiabatic electron affinity": 2.74}}, {"species": "F", "name": "fluorine atom", "spins": {"F": "doublet", "F⁺": "triplet", "F⁻": "singlet"}, "in_ωB97M-V_eV": {"adiabatic ionisation energy": 17.43, "adiabatic electron affinity": 3.34}}], "thresholds": [{"bond dissociation energy at 0 K": "RuFCl2 → RuCl2 + F", "eV": {"ωB97M-V": 3.25, "PBE0-D3(BJ)": 3.27, "r²SCAN-D4": 3.7, "B2GP-PLYP-D3(BJ)": 3.24, "CCSD(T)": 3.26}, "agreement": "They agree on its sign, and span 0.46 eV (14% of ωB97M-V's).", "of_which_eV": {"zero-point": -0.05, "spin–orbit": 0.0}}, {"dissociative ionisation": "e⁻ + RuFCl2 → RuCl2⁺ + F + 2 e⁻", "eV": {"ωB97M-V": 13.03, "PBE0-D3(BJ)": 12.92, "r²SCAN-D4": 13.13, "B2GP-PLYP-D3(BJ)": 12.88, "CCSD(T)": 13.04}, "agreement": "They agree on its sign, and span 0.25 eV (2% of ωB97M-V's).", "of_which_eV": {"zero-point": -0.04, "spin–orbit": -0.1}, "dissociation_energy_of_RuFCl2⁺_into_these_in_ωB97M-V_eV": 3.01}, {"dissociative ionisation": "e⁻ + RuFCl2 → RuCl2 + F⁺ + 2 e⁻", "eV": {"ωB97M-V": 20.68, "PBE0-D3(BJ)": 20.7, "r²SCAN-D4": 21.22, "B2GP-PLYP-D3(BJ)": 20.61, "CCSD(T)": 20.59}, "agreement": "They agree on its sign, and span 0.63 eV (3% of ωB97M-V's).", "of_which_eV": {"zero-point": -0.05, "spin–orbit": 0.0}, "dissociation_energy_of_RuFCl2⁺_into_these_in_ωB97M-V_eV": 10.66}, {"dissociative attachment": "e⁻ + RuFCl2 → RuCl2⁻ + F", "eV": {"ωB97M-V": 0.51, "PBE0-D3(BJ)": 0.79, "r²SCAN-D4": 1.23, "B2GP-PLYP-D3(BJ)": 0.56, "CCSD(T)": 0.61}, "agreement": "They agree on its sign, and span 0.72 eV (141% of ωB97M-V's).", "of_which_eV": {"zero-point": -0.06, "spin–orbit": -0.01}, "dissociation_energy_of_RuFCl2⁻_into_these_in_ωB97M-V_eV": 4.09}, {"dissociative attachment": "e⁻ + RuFCl2 → RuCl2 + F⁻", "eV": {"ωB97M-V": -0.08, "PBE0-D3(BJ)": 0.05, "r²SCAN-D4": 0.41, "B2GP-PLYP-D3(BJ)": -0.12, "CCSD(T)": -0.08}, "agreement": "They disagree on its sign, and span 0.53 eV (662% of ωB97M-V's).", "of_which_eV": {"zero-point": -0.05, "spin–orbit": 0.0}, "dissociation_energy_of_RuFCl2⁻_into_these_in_ωB97M-V_eV": 3.5}, {"ion pair": "e⁻ + RuFCl2 → RuCl2⁺ + F⁻ + e⁻", "eV": {"ωB97M-V": 9.69, "PBE0-D3(BJ)": 9.7, "r²SCAN-D4": 9.84, "B2GP-PLYP-D3(BJ)": 9.53, "CCSD(T)": 9.7}, "agreement": "They agree on its sign, and span 0.31 eV (3% of ωB97M-V's).", "of_which_eV": {"zero-point": -0.04, "spin–orbit": -0.1}}]}, {"parts": [{"species": "RuFCl", "name": "chlorofluororuthenium", "spins": {"RuFCl": "quintet", "RuFCl⁺": "quartet", "RuFCl⁻": "quartet"}, "in_ωB97M-V_eV": {"adiabatic ionisation energy": 10.1, "adiabatic electron affinity": 2.36}}, {"species": "Cl", "name": "chlorine atom", "spins": {"Cl": "doublet", "Cl⁺": "triplet", "Cl⁻": "singlet"}, "in_ωB97M-V_eV": {"adiabatic ionisation energy": 12.99, "adiabatic electron affinity": 3.59}}], "thresholds": [{"bond dissociation energy at 0 K": "RuFCl2 → RuFCl + Cl", "eV": {"ωB97M-V": 2.34, "PBE0-D3(BJ)": 2.46, "r²SCAN-D4": 2.8, "B2GP-PLYP-D3(BJ)": 2.32, "CCSD(T)": 2.32}, "agreement": "They agree on its sign, and span 0.48 eV (21% of ωB97M-V's).", "of_which_eV": {"zero-point": -0.03, "spin–orbit": -0.04}}, {"dissociative ionisation": "e⁻ + RuFCl2 → RuFCl⁺ + Cl + 2 e⁻", "eV": {"ωB97M-V": 12.44, "PBE0-D3(BJ)": 12.47, "r²SCAN-D4": 12.6, "B2GP-PLYP-D3(BJ)": 12.38, "CCSD(T)": 12.48}, "agreement": "They agree on its sign, and span 0.22 eV (2% of ωB97M-V's).", "of_which_eV": {"zero-point": -0.02, "spin–orbit": -0.15}, "dissociation_energy_of_RuFCl2⁺_into_these_in_ωB97M-V_eV": 2.43}, {"dissociative ionisation": "e⁻ + RuFCl2 → RuFCl + Cl⁺ + 2 e⁻", "eV": {"ωB97M-V": 15.33, "PBE0-D3(BJ)": 15.43, "r²SCAN-D4": 15.82, "B2GP-PLYP-D3(BJ)": 15.21, "CCSD(T)": 15.22}, "agreement": "They agree on its sign, and span 0.61 eV (4% of ωB97M-V's).", "of_which_eV": {"zero-point": -0.03, "spin–orbit": -0.01}, "dissociation_energy_of_RuFCl2⁺_into_these_in_ωB97M-V_eV": 5.31}, {"dissociative attachment": "e⁻ + RuFCl2 → RuFCl⁻ + Cl", "eV": {"ωB97M-V": -0.02, "PBE0-D3(BJ)": 0.32, "r²SCAN-D4": 0.64, "B2GP-PLYP-D3(BJ)": -0.01, "CCSD(T)": 0.0}, "agreement": "They leave its sign open, as one is within 0.05 eV of zero, and span 0.66 eV.", "of_which_eV": {"zero-point": -0.05, "spin–orbit": -0.04}, "dissociation_energy_of_RuFCl2⁻_into_these_in_ωB97M-V_eV": 3.56}, {"dissociative attachment": "e⁻ + RuFCl2 → RuFCl + Cl⁻", "eV": {"ωB97M-V": -1.24, "PBE0-D3(BJ)": -1.06, "r²SCAN-D4": -0.77, "B2GP-PLYP-D3(BJ)": -1.19, "CCSD(T)": -1.2}, "agreement": "They agree on its sign, and span 0.47 eV (38% of ωB97M-V's).", "of_which_eV": {"zero-point": -0.03, "spin–orbit": 0.0}, "dissociation_energy_of_RuFCl2⁻_into_these_in_ωB97M-V_eV": 2.34}, {"ion pair": "e⁻ + RuFCl2 → RuFCl⁺ + Cl⁻ + e⁻", "eV": {"ωB97M-V": 8.86, "PBE0-D3(BJ)": 8.95, "r²SCAN-D4": 9.03, "B2GP-PLYP-D3(BJ)": 8.87, "CCSD(T)": 8.96}, "agreement": "They agree on its sign, and span 0.17 eV (2% of ωB97M-V's).", "of_which_eV": {"zero-point": -0.02, "spin–orbit": -0.11}}]}], "notes": ["In ωB97M-V the lowest dissociative ionisation here is e⁻ + RuFCl2 → RuFCl⁺ + Cl + 2 e⁻, at 12.44 eV. It's the lowest in the other methods too.", "In ωB97M-V the lowest dissociative attachment here is e⁻ + RuFCl2 → RuFCl + Cl⁻, at -1.24 eV. It's the lowest in the other methods too."]}, "structures": [{"species": "RuFCl2", "spin": "quartet", "⟨S²⟩_in_ωB97M-V": 3.77, "spins_relaxed": ["doublet", "quartet", "sextet"], "electronic_energies_of_other_low_spins_over_this_one_eV": {"doublet": {"ωB97M-V": 0.42, "PBE0-D3(BJ)": 0.5, "r²SCAN-D4": 0.59, "B2GP-PLYP-D3(BJ)": 0.42}}, "starts_relaxed": {"by the learned potential": 54, "by DFT": 15}, "in_ωB97X-D3(BJ)": {"parts": [{"part": "Ru", "count": 1, "Hirshfeld_charge_e": 0.6, "Hirshfeld_spin": 2.39}, {"part": "F", "count": 1, "distances_Å": {"Ru–F": 1.848}, "Hirshfeld_charge_e": -0.27, "Hirshfeld_spin": 0.19}, {"part": "Cl", "count": 1, "distances_Å": {"Ru–Cl": 2.17}, "Hirshfeld_charge_e": -0.14, "Hirshfeld_spin": 0.2}, {"part": "Cl", "count": 1, "distances_Å": {"Ru–Cl": 2.196}, "Hirshfeld_charge_e": -0.2, "Hirshfeld_spin": 0.22}], "angles_degrees": {"Cl–Ru–Cl": [103], "Cl–Ru–F": [103, 154]}, "zero_point_energy_eV": 0.11, "harmonic_wavenumbers_cm⁻¹": "60 106 150 365 423 666", "atoms_Å": "Ru 0.000 0.000 0.000; F 0.900 -0.534 -1.523; Cl 0.030 2.165 -0.150; Cl -1.198 -0.341 1.809"}}, {"species": "RuFCl2⁺", "spin": "triplet", "⟨S²⟩_in_ωB97M-V": 2.02, "spins_relaxed": ["singlet", "triplet", "quintet"], "electronic_energies_of_other_low_spins_over_this_one_eV": {"quintet": {"ωB97M-V": 0.11, "PBE0-D3(BJ)": 0.01, "r²SCAN-D4": 0.04, "B2GP-PLYP-D3(BJ)": 0.11}, "singlet": {"ωB97M-V": 0.35, "PBE0-D3(BJ)": 0.33, "r²SCAN-D4": 0.31, "B2GP-PLYP-D3(BJ)": 0.36, "note": "This is a mixture of spins (⟨S²⟩ is 1.00 in ωB97M-V), so the pure singlet's gap may differ much. It's probably about twice as large."}}, "starts_relaxed": {"by the learned potential": 60, "by DFT": 24}, "in_ωB97X-D3(BJ)": {"parts": [{"part": "Ru", "count": 1, "Hirshfeld_charge_e": 0.79, "Hirshfeld_spin": 1.53}, {"part": "F", "count": 1, "distances_Å": {"Ru–F": 1.75}, "Hirshfeld_charge_e": -0.09, "Hirshfeld_spin": 0.12}, {"part": "Cl", "count": 2, "distances_Å": {"Ru–Cl": 2.084}, "Hirshfeld_charge_e": 0.15, "Hirshfeld_spin": 0.17}], "angles_degrees": {"Cl–Ru–Cl": [110], "Cl–Ru–F": [125]}, "zero_point_energy_eV": 0.136, "harmonic_wavenumbers_cm⁻¹": "78 129 169 492 527 793", "atoms_Å": "Ru 0.000 0.000 0.000; F 0.766 -0.979 -1.232; Cl -0.043 2.083 0.014; Cl -1.028 -0.745 1.653"}}, {"species": "RuFCl2⁻", "spin": "quintet", "⟨S²⟩_in_ωB97M-V": 6.01, "spins_relaxed": ["singlet", "triplet", "quintet"], "electronic_energies_of_other_low_spins_over_this_one_eV": {"triplet": {"ωB97M-V": 0.41, "PBE0-D3(BJ)": 0.45, "r²SCAN-D4": 0.43, "B2GP-PLYP-D3(BJ)": 0.55}}, "starts_relaxed": {"by the learned potential": 44, "by DFT": 17}, "in_ωB97X-D3(BJ)": {"parts": [{"part": "Ru", "count": 1, "Hirshfeld_charge_e": 0.33, "Hirshfeld_spin": 3.35}, {"part": "F", "count": 1, "distances_Å": {"Ru–F": 1.982}, "Hirshfeld_charge_e": -0.43, "Hirshfeld_spin": 0.21}, {"part": "Cl", "count": 2, "distances_Å": {"Ru–Cl": 2.357}, "Hirshfeld_charge_e": -0.45, "Hirshfeld_spin": 0.22}], "angles_degrees": {"Cl–Ru–Cl": [121], "Cl–Ru–F": [120]}, "zero_point_energy_eV": 0.083, "harmonic_wavenumbers_cm⁻¹": "62 82 98 294 308 502", "atoms_Å": "Ru 0.000 0.000 0.000; F 0.838 -1.093 -1.425; Cl 0.144 2.351 -0.091; Cl -1.134 -1.063 1.772"}}], "notes_on_the_results": {"doubts": ["In B2GP-PLYP-D3(BJ), RuFCl2 slid away from the electronic state that it started in.", "The quintet of RuFCl2⁺ lies too close to its triplet to be sure of its spin."]}, "run_times": ["search over shapes, conformers and spins, with the learned potential OrbMol-v2, 2 runs (3 to 4 atoms): 9 to 20 s each on 4 vCPUs (Intel Xeon).", "ωB97X-D3(BJ) relaxations of a neutral species, with its vibrations, and its single points in four functionals and with spin–orbit coupling, and its ions at that structure, its Hartree–Fock orbitals and its dipole in small fields, in PySCF, 5 runs (1 to 4 atoms): 14 to 1,476 s each on 4 vCPUs (AMD EPYC).", "CCSD(T) in a quadruple-zeta basis, in PySCF, 6 runs (4 atoms): 513 to 1,075 s each on 16 vCPUs (AMD EPYC, Intel Xeon).", "search over the ions' shapes, conformers and spins, with the learned potential OrbMol-v2, 3 runs (3 to 4 atoms): 21 to 24 s each on 4 vCPUs (AMD EPYC, Intel Xeon).", "ωB97X-D3(BJ) relaxations of a cation, with its vibrations, and its single points in four functionals and with spin–orbit coupling, in PySCF, 5 runs (1 to 4 atoms): 10 to 1,553 s each on 4 vCPUs (AMD EPYC).", "ωB97X-D3(BJ) relaxations of an anion, with its vibrations, and its single points in four functionals and with spin–orbit coupling, in PySCF, 5 runs (1 to 4 atoms): 13 to 1,262 s each on 4 vCPUs (AMD EPYC, Intel Xeon).", "CCSD(T) in a quadruple-zeta basis, in PySCF, 12 runs (3 atoms): 144 to 475 s each on 8 vCPUs (AMD EPYC, Intel Xeon).", "CCSD(T) in a quadruple-zeta basis, in PySCF, 6 runs (1 atoms): 6 to 10 s each on 4 vCPUs (AMD EPYC)."]}